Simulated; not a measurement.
{"formula": "K3B6O10Cl", "space_group": "R3m", "property": "elastic stiffness", "method": {"name": "r²SCAN, from the stresses under strains of about 1% with the atoms relaxed, at 0 K", "program": "dft", "known_error": "In our tests of r²SCAN on semiconductors and insulators without moments, the bulk modulus was typically 6% from the measured one (167 crystals), and the shear modulus 4%, mostly too high (57)."}, "notes": ["The constants are the independent ones, in Voigt's notation, with x along a and y in the plane of a and b.", "The first three moduli are a polycrystal's, as Hill's means of Reuss's and Voigt's bounds, and they give the sound speeds and the Debye temperature. The hydrostatic bulk modulus is a single crystal's, in the limit of zero pressure. The minimum conductivity is Cahill's estimate of what vibrations alone would carry in the same solid fully disordered, at high temperature, and isn't the crystal's.", "An elastically stable crystal can still have unstable vibrations.", "The remaining notes are on the crystal's structure and ground state.", "The gap in r²SCAN is typically 20 to 30% too narrow, by our tests."], "values": {"bulk_modulus_GPa": 56.8, "shear_modulus_GPa": 36.8, "young_modulus_GPa": 90.9, "poisson_ratio": 0.23, "elastically_stable": true, "elastic_constants_GPa": {"C11": 132, "C12": 27.4, "C13": 40.1, "C33": 60.7, "C44": 41.9, "C14": 18.4}, "density_g_per_cm3": 2.42, "hydrostatic_bulk_modulus_GPa": 53.6, "bulk_modulus_bounds_GPa": [53.6, 60.1], "shear_modulus_bounds_GPa": [31.9, 41.8], "universal_anisotropy_index": 1.7, "bulk_over_shear_modulus": 1.54, "young_moduli_along_x_y_z_GPa": [96.9, 96.9, 40.6], "linear_compressibilities_along_x_y_z_per_TPa": [3.18, 3.18, 12.3], "longitudinal_sound_speed_km_per_s": 6.62, "transverse_sound_speed_km_per_s": 3.9, "mean_sound_speed_km_per_s": 4.33, "debye_temperature_K": 548, "minimum_lattice_thermal_conductivity_W_per_m_K": 1.5}, "measured": ["Measured: density 2.428 g/cm³ (calculated from X-ray cell, X-ray diffraction)."], "structure": {"cell": {"a": 10.073, "c": 8.86}, "sites": [["K", "9b", 0.1538, 0.8462, 0], ["B", "9b", 0.1506, 0.8494, 0.5538], ["B", "9b", 0.246, 0.754, 0.3354], ["O", "3a", 0, 0, 0.6601], ["O", "9b", 0.2228, 0.7772, 0.4925], ["O", "18c", 0.0994, 0.4319, 0.257], ["Cl", "3a", 0, 0, 0.2098]], "relaxed_in": "r²SCAN", "starting_structure": "a measured one from the Crystallography Open Database"}, "ground_state": {"method": "r²SCAN", "program": "dft", "energy_above_hull_meV_per_atom": 0, "magnetic_order": "none"}, "run_times": {"this_property": ["r²SCAN relaxation in a fixed cell for the elastic constants, 5 runs (20 atoms, 100 k-points): from 8 s (2 steps) to 27 s (6 steps) on 16 vCPUs (AMD EPYC), summing to 96 s."]}}